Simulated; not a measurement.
{"property": "core-level binding energies and their shifts (XPS)", "surface": "bare Ru(0001)", "species": "NH (imidogen), adsorbed whole. Its N is bonded to 3 Ru of the surface, in a hollow with an atom of the next layer beneath it.", "structure_from": "r²SCAN+rVV10 in our DFT code relaxed it, after a search with a learned potential. It's the lowest structure found in which the adsorbate stays whole, and its reactions, which may lead lower, weren't searched for. In that functional it lies at -5.28 eV from the clean slab and the free adsorbate.", "series": ["Core levels after adsorption of NHx on bare Ru(0001), changing the number of H", "Core levels after adsorption of NH on the close-packed faces of bare metals, changing the metal", "Core levels after adsorption of NH on the metals, nitrides and oxides that meet in selective deposition, changing the surface", "Core levels after adsorption of NH on Ru(0001), changing how the surface is ended"], "slab": "The slab was cut from the bulk crystal, with 4 atomic layers. The lowest 2 are held at the bulk's places. Here its cell has 64 Ru, N and H in all, on 1.01 nm², which makes 0.99 of the added species per nm².", "definition": "A binding energy is the energy that takes one electron out of that atom's core shell, with the other electrons relaxed and the nuclei held, as in the main line of an X-ray photoelectron spectrum (XPS). It counts from the Fermi level. For a shift from a gas, the clean face's work function is added. A shift is this line less the other, so that a positive one is a higher binding energy. Its initial-state part is the change in the depth of the shell's Kohn–Sham level without a hole, and its final-state part is the rest, which is negative where the hole is better screened. Satellites, multiplets and vibrations are left out.", "method": "Plane-wave PAW DFT in VASP 6.6.1, in r²SCAN, RPBE and PBEsol, all on that one structure, with a cutoff of 450 eV, real-space projectors, Gaussian smearing of 0.15 eV, a shifted 3×3 mesh, and the Coulomb kernel cut off across the vacuum. The PAW files are Ru, N_GW and H. Each energy is the difference of two self-consistent total energies, with and without the hole (ΔSCF). The hole is spherical and has no spin, and the rest of the core is frozen. The runs have no spin. The electron goes to the Fermi level. Our own classical correction, for a charge and its mirror image with the calculated dipole, takes out the repulsion of the hole's periodic images. Charges are Bader's, from critic2, and count the hole's own. They're only a rough guide to a shift, since a hole makes its atom's basin swell, and the border between two atoms of one element moves easily. So a species' gain of Bader electrons overstates what the hole draws from the slab, most of all where its atom is bonded to the surface. A bond here is a distance within about 0.4 Å of the sum of two covalent radii.", "scale": "The calculation gives only differences, so each functional is made to match one measured line of each element, which no shift depends on: N 1s at 405.52 eV in NH3 gas (as given by Jana and Herbert, 2023); Ru 3d5/2 at 280 eV from the Fermi level in ruthenium (as given by the X-Ray Data Booklet).", "known_errors": "Our lab check was on faces of metals, clean and with atoms or small molecules. r²SCAN missed 19 measured shifts of the substrate's own top atoms by 0.07 eV on average, or 20% of their mean size (RPBE by 0.06 eV and PBEsol by 0.06 eV), and by 0.1 at most, and had the right sign in 15 of the 15 of 0.2 eV or more. It missed 34 binding energies by 0.20 eV on average, or 0.05% (RPBE by 0.26 eV and PBEsol by 0.27 eV), and by 0.7 at most. In a change of those from one species or surface to another it missed by 0.29 eV, or 23% of the changes' mean size. That met our own marks. On the molecules by which we chose the PAW files, r²SCAN's shifts differed on average from those of all-electron PySCF, whose whole core relaxes, by 0.04 eV for N (1%; 8 molecules; 0.02 eV in the final-state part alone) and 0.34 eV for Ru (5%; 3 molecules; 0.07 eV in the final-state part alone). In tests on Al, Cu or Ru, a line moved by 0.02 eV on average and 0.07 at most with the holes twice as far apart, at the same coverage (6 holes, in PBEsol); by 0.01 eV on average and 0.02 at most with a finer k-mesh (6 holes, in PBEsol); by 0.04 eV on average and 0.14 at most with a cutoff of 600 eV and exact projectors (6 holes, in r²SCAN). At the top of a tall species the holes' distance moved one by 0.11 eV. No thicker slab of a metal was tested. No shift of a surface species from a free molecule was checked against measurements, and such a one also has the error of the face's vacuum level. The lines are for this coverage, and include the field of the species in the other cells. In three PBEsol tests outside metals, a quarter of the coverage moved a line by 0.14 to 0.37 eV, or 14 to 27% of the species' change to the vacuum level. A line also depends on its structure: bonds 0.02 Å shorter moved one molecule's Hf 4f by 0.22 eV.", "substrate": {"about": "Its own lines are of a hole in a supercell of 96 atoms of the bulk crystal, at the slab's calculated lattice. The scales' crystals have lattices of their own, so even a pure metal's line can differ a little from the one that sets its scale.", "binding_energy_eV": {"Ru 3d5/2": {"r²SCAN": 279.99, "RPBE": 280.0, "PBEsol": 279.99}}, "clean_face's_work_function_eV": {"r²SCAN": 5.05, "RPBE": 4.87, "PBEsol": 5.17}, "work_function_with_the_species_in_r²SCAN_eV": 4.76}, "lines": [{"line": "N 1s", "atom": "N1", "which_is": "N in NH, bonded to H, and to 3 Ru of the surface", "atoms_like_it_with_itself": 1, "bond_lengths_ang": {"H": [1.02], "surface Ru": [2.0, 2.0, 2.0]}, "height_over_the_clean_face's_outermost_heavy_atom_ang": 1.2, "binding_energy_eV": {"r²SCAN": 397.62, "RPBE": 397.72, "PBEsol": 397.88}, "shifts": [{"from": "free NH3's N bonded to 3 H", "eV": {"r²SCAN": -2.85, "RPBE": -2.93, "PBEsol": -2.47}, "initial-state_part_in_r²SCAN_eV": 2.5, "final-state_part_in_r²SCAN_eV": -5.35}], "in_r²SCAN": {"bader_charge_without_and_with_the_hole_e": [-1.1, -1.15], "species'_gain_of_bader_electrons_with_the_hole": 0.85, "correction_for_the_hole's_images_already_included_eV": 0.0}}, {"line": "Ru 3d5/2", "atom": "Ru2", "which_is": "surface Ru bonded to 9 Ru, and to N of the species", "atoms_like_it_with_itself": 3, "bond_lengths_ang": {"Ru": "2.59 to 2.87", "species N": [2.0]}, "height_over_the_clean_face's_outermost_heavy_atom_ang": 0.1, "binding_energy_eV": {"r²SCAN": 279.91, "RPBE": 279.9, "PBEsol": 279.91}, "shifts": [{"from": "the substrate's own line", "eV": {"r²SCAN": -0.09, "RPBE": -0.1, "PBEsol": -0.09}, "initial-state_part_in_r²SCAN_eV": -0.03, "final-state_part_in_r²SCAN_eV": -0.06}], "in_r²SCAN": {"bader_charge_without_and_with_the_hole_e": [0.17, -0.13], "correction_for_the_hole's_images_already_included_eV": 0.0}}], "agreement_of_the_functionals": {"shifts_whose_sign_they_agree_on": 1, "shifts_whose_sign_they_disagree_on": 0, "other_shifts_within_0.1_eV_of_zero_in_one_or_more": 1, "their_mean_span": "0.24 eV, or 16% of the shifts' mean size"}, "clean_face's_top_atoms'_binding_energies_in_r²SCAN_eV": ["Ru bonded to 9 Ru, 0.0 Å deep: 279.65", "Ru bonded to 12 Ru, 2.0 Å deep: 280.16"], "structure": {"about": "In Å, with z along the outward normal. The atoms with lines are numbered, and the rest of the species and the slab's nearest atoms follow.", "cell_ang": [[10.788, 0.0, 0.0], [-5.394, 9.343, 0.0], [0.0, 0.0, 19.0]], "atoms": ["N1 0.00 0.00 0.00", "Ru2 1.43 -0.83 -1.13", "H 0.00 0.00 1.02", "Ru -1.44 -0.83 -1.12", "Ru 0.00 1.66 -1.12", "Ru 1.35 -2.33 -3.24", "Ru 2.69 -0.01 -3.24", "Ru 2.68 -3.10 -1.20", "Ru 4.02 -0.78 -1.20", "Ru 0.00 0.00 -3.29", "Ru 0.00 -3.17 -1.21", "Ru 2.74 1.58 -1.21", "Ru -2.74 1.58 -1.21"]}, "run_times": ["the ground state of a slab in VASP, in PBEsol and then RPBE and then r²SCAN (66 atoms): 989 s on 16 vCPUs (AMD EPYC).", "a core hole of a slab in VASP, in PBEsol and then RPBE and then r²SCAN, 2 runs (66 atoms): 894 to 1,070 s each on 16 vCPUs (AMD EPYC)."]}